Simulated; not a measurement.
{"formula": "MgZnO2", "space_group": "P3m1", "property": "orbital make-up of the electronic states", "method": {"name": "r²SCAN, with Löwdin's projections of the states", "program": "our DFT code", "known_error": "In our tests on 61 crystals, our DFT code and VASP agreed within 0.05 eV on a centre and 1 point on a share nine times in ten, but another choice of orbitals often changes a share by 10 to 60% of itself, and typically moves a centre by 0.1 eV, or by 0.3 for an early metal's d and 0.7 for a metal's p."}, "notes": ["Our DFT code projects the states on free atoms' orbitals, made orthogonal by Löwdin's method, and our own script averages over energy, so counts and shares are approximate.", "A shell's centre is the mean energy of the middle 80% of its filled states, over all its element's atoms, and its marks are the means around their 10% and 90% points. Its count includes its share of the bonds, so a formally empty shell has one too.", "What a shell has below the lowest energy that is counted, as in the 2s bands of N, O and F, is left out, so its count can be short.", "In our tests against measurement (in arXiv:1505.05245 and arXiv:2007.11150), r²SCAN put the d states of Zn and Cd 1.6 to 3.2 eV too high.", "Energies are from the valence-band top, and states are counted down to −12 eV, or −17 for Zn 3d. A shell may have gaps between its marks, so its centre is a mean and needn't be a level. Weight in a distant band can pull a mark far out, and the centre too.", "The shares of the highest filled and the lowest empty state are means over any states that are degenerate with them. Those within 0.3 eV can differ, since a flatter band nearby can outweigh that state.", "The remaining notes are on the crystal's structure and ground state.", "The gap of an oxide of Zn, Cd, In or tetravalent Sn in r²SCAN is often half the real one."], "caution": "Some of these results are doubtful; see the notes after them.", "values": {"filled_shells": {"Zn 3d": {"electrons_per_atom": 9.9, "centre_eV": -4.64, "lower_mark_eV": -5.5, "upper_mark_eV": -2.2}, "O 2p": {"electrons_per_atom": 5.4, "centre_eV": -2.18, "lower_mark_eV": -5.2, "upper_mark_eV": -0.5}}, "shares_within_0.3_eV_of_the_valence_band_top_percent": {"O 2p": 88, "Zn 3d": 10, "the rest": 2}, "shares_within_0.3_eV_of_the_conduction_band_bottom_percent": {"O 2p": 11, "Zn 3d": 1, "the rest": 88}, "shares_of_the_highest_filled_state_percent": {"O 2p": 89, "Zn 3d": 10, "the rest": 1}, "shares_of_the_lowest_empty_state_percent": {"O 2p": 6, "Zn 3d": 1, "the rest": 93}}, "structure": {"cell": {"a": 3.092, "c": 5.162}, "sites": [["Mg", "1a", 0, 0, 0], ["Zn", "1b", "1/3", "2/3", 0.4734], ["O", "1b", "1/3", "2/3", 0.834], ["O", "1c", "2/3", "1/3", 0.2823]], "relaxed_in": "r²SCAN", "starting_structure": "a calculated one from the Alexandria database"}, "ground_state": {"method": "r²SCAN", "program": "our DFT code", "energy_above_hull_meV_per_atom": 89, "magnetic_order": "none"}, "notes_on_the_results": {"notes": ["The rest of the states lies in shells that aren't named, such as most elements' outer s, or in no orbital, as between the atoms. At the conduction-band bottom it is so large that the named shells are a poor description. Most metals' empty p shells aren't projected on, so their neighbours' counts and shares take in part of that weight.", "The remaining notes are on the crystal's structure and ground state.", "Another structure of this formula, one from the Materials Project in space group R-3m, lies 39 meV per atom below the crystal."]}, "run_times": {"this_property": ["Our DFT code, r²SCAN single point with density of states (4 atoms, 405 k-points, 4,851-point k-mesh for the density of states): 13 s on 4 vCPUs (AMD EPYC)."]}}